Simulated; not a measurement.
{"material": "amorphous Hf₀.₉In₀.₁O₁.₉₅ on GaN", "family": "amorphous insulators on GaN and silicon carbide", "design": {"channel": "GaN", "host": "Hf", "guest": "In", "share": 0.1, "nitrogen": 0}, "what": "one cell of amorphous Hf₀.₉In₀.₁O₁.₉₅", "formula": "Hf32In4O70", "method": "Quenched from the melt with the learned potential PET-MAD, which also gave the vibrations, and relaxed with its cell in r²SCAN (our DFT code). The gap with vibrations is from one snapshot, so its difference from the gap at rest is noisy. A gap is at Γ. It passes over one filled level for every 20 anions, and up to as many empty ones that are spread over fewer than ten atoms. The optical permittivity is from r²SCAN in VASP.", "check_against_measurements": {"summary": "Barriers for holes were compared with 18 photoemission values from three groups, mostly of simple oxides on GaN. A change of insulator within one group's values was 0.63 eV off, against 1.03 eV for predicting no change, but among the metal oxides alone it was hardly better than predicting no change. Barriers for electrons failed the same check (1.6 eV off, no better than no change), and oxynitrides, the interface's own dipole and the other properties are unchecked.", "properties": {"barrier for holes": {"bar": "missed, with an error in a change of 0.63 eV, where 0.5 was allowed and predicting no change gives 1.03", "least_change_taken_as_resolved": "0.65 eV"}}, "failed": {"barrier for electrons": "an error in a change of 1.63 eV, against a bar of 0.50 and 1.60 for predicting no change"}}, "known_limit": "Against 12 measured cases on GaN and SiC, ten of this method's conduction edges were within about 0.8 eV, as often high as low. MgO's was about 3 eV too low, and that of an oxide of Al and Ti 1.5 eV too high. So a change in the barrier for electrons between insulators was no better than predicting none.", "caveats": ["By our own rule, a cell is partly crystallised if its cations' strongest Bragg peak is over half a perfect crystal's. Glassy ones have 0.15 to 0.4 of it, and some lie between.", "The hybrid's gaps of these glasses can miss those of real films by about 2 eV either way. Silica's is 9.9 eV against a measured 8.9 (Afanas'ev and Stesmans, 2000), and MgO's barriers on GaN are 2.3 eV for holes and 0.1 for electrons, against a measured 1.2 and 2.8 (Supardan and colleagues, 2019)."], "quench_ps": 14.1, "partly_crystallised": false, "density_g_cm3": 9.01, "optical_permittivity_zz": 4.207, "gap_ev": {"r2scan": 4.008, "hse06": 5.079, "dielectric_dependent_pbe0": 5.713, "dielectric_dependent_pbe0_with_vibrations": 5.514}, "cations": {"Hf": {"anions_around": 6.562, "median_bond_angstrom": 2.119}, "In": {"anions_around": 5.75, "median_bond_angstrom": 2.169}}, "largest_force_left_ev_angstrom": 0.024, "structure_from_learned_potential": {"lattice_angstrom": [[11.036, 0.0, 0.0], [0.0, 11.036, 0.0], [0.0, 0.0, 11.036]], "sites_fractional": [["O", 0.6508, 0.385, 0.5821], ["Hf", 0.1195, 0.5583, 0.6111], ["Hf", 0.8748, 0.7612, 0.6558], ["In", 0.0207, 0.7105, 0.9308], ["Hf", 0.3879, 0.6368, 0.4342], ["Hf", 0.2782, 0.9255, 0.0049], ["O", 0.1938, 0.9788, 0.6018], ["O", 0.2016, 0.2365, 0.2751], ["O", 0.0607, 0.6484, 0.1629], ["O", 0.5323, 0.7707, 0.4307], ["O", 0.9576, 0.221, 0.1617], ["O", 0.0539, 0.4337, 0.4761], ["O", 0.7005, 0.2872, 0.3327], ["Hf", 0.5407, 0.3808, 0.3033], ["O", 0.7567, 0.1483, 0.7083], ["Hf", 0.799, 0.4947, 0.568], ["Hf", 0.726, 0.2067, 0.892], ["Hf", 0.5618, 0.9797, 0.4257], ["Hf", 0.5514, 0.0246, 0.0697], ["Hf", 0.0031, 0.0506, 0.0481], ["O", 0.5435, 0.557, 0.3458], ["O", 0.1567, 0.5885, 0.797], ["O", 0.7075, 0.6632, 0.155], ["O", 0.3796, 0.0394, 0.4369], ["O", 0.2913, 0.7988, 0.4009], ["Hf", 0.2483, 0.6429, 0.1335], ["Hf", 0.9816, 0.5841, 0.3162], ["O", 0.8272, 0.7116, 0.9662], ["O", 0.0263, 0.1207, 0.7051], ["In", 0.279, 0.235, 0.1002], ["O", 0.869, 0.3332, 0.6002], ["O", 0.6986, 0.5983, 0.6832], ["O", 0.55, 0.9261, 0.5987], ["O", 0.2123, 0.7469, 0.9621], ["O", 0.8715, 0.4658, 0.1737], ["Hf", 0.434, 0.2158, 0.8313], ["O", 0.6393, 0.4282, 0.1338], ["Hf", 0.8567, 0.9162, 0.3833], ["Hf", 0.4908, 0.4632, 0.0182], ["O", 0.957, 0.5283, 0.9531], ["O", 0.435, 0.3245, 0.6745], ["O", 0.3915, 0.0883, 0.7024], ["O", 0.4854, 0.7521, 0.7648], ["Hf", 0.0407, 0.2656, 0.5932], ["Hf", 0.7369, 0.21, 0.5336], ["O", 0.5751, 0.0877, 0.8769], ["O", 0.8794, 0.7518, 0.2912], ["O", 0.6235, 0.534, 0.9084], ["O", 0.8067, 0.5464, 0.3949], ["Hf", 0.8116, 0.8163, 0.1139], ["O", 0.3667, 0.342, 0.95], ["O", 0.2978, 0.9014, 0.8153], ["O", 0.9913, 0.832, 0.7769], ["O", 0.2293, 0.7236, 0.6311], ["O", 0.6999, 0.933, 0.0534], ["O", 0.7432, 0.0356, 0.4618], ["O", 0.4024, 0.3336, 0.4106], ["Hf", 0.0332, 0.4216, 0.0799], ["O", 0.692, 0.8773, 0.3015], ["Hf", 0.3863, 0.1986, 0.5412], ["Hf", 0.7812, 0.2969, 0.1654], ["O", 0.0644, 0.671, 0.4566], ["O", 0.744, 0.858, 0.7284], ["O", 0.9758, 0.8749, 0.0463], ["Hf", 0.2175, 0.3962, 0.3814], ["O", 0.5876, 0.3228, 0.8456], ["O", 0.2953, 0.5567, 0.2939], ["O", 0.9358, 0.5891, 0.6539], ["O", 0.246, 0.2308, 0.7944], ["O", 0.105, 0.3937, 0.7063], ["O", 0.1228, 0.2883, 0.9919], ["Hf", 0.1997, 0.0575, 0.7569], ["Hf", 0.2948, 0.9541, 0.2946], ["Hf", 0.5958, 0.7483, 0.6158], ["O", 0.4161, 0.6068, 0.0751], ["O", 0.2908, 0.8255, 0.1635], ["O", 0.956, 0.8807, 0.5382], ["O", 0.7561, 0.7516, 0.5051], ["O", 0.4856, 0.5974, 0.5885], ["O", 0.1948, 0.5007, 0.0246], ["O", 0.1253, 0.9733, 0.3709], ["O", 0.3839, 0.5273, 0.8187], ["O", 0.0899, 0.4404, 0.2542], ["O", 0.1303, 0.0185, 0.9238], ["Hf", 0.2149, 0.4113, 0.8578], ["Hf", 0.1446, 0.8417, 0.5103], ["Hf", 0.3054, 0.7051, 0.7985], ["In", 0.4958, 0.939, 0.7863], ["O", 0.1833, 0.0414, 0.1492], ["O", 0.4298, 0.3425, 0.167], ["O", 0.9232, 0.0073, 0.2388], ["O", 0.9483, 0.1759, 0.4467], ["O", 0.3734, 0.1055, 0.999], ["O", 0.6709, 0.1778, 0.0754], ["Hf", 0.5449, 0.475, 0.7225], ["Hf", 0.0524, 0.1333, 0.3097], ["O", 0.204, 0.2421, 0.5097], ["O", 0.4588, 0.8937, 0.9834], ["Hf", 0.7725, 0.5422, 0.0162], ["O", 0.8741, 0.0915, 0.9257], ["Hf", 0.6849, 0.6869, 0.3356], ["In", 0.8814, 0.0036, 0.7565], ["O", 0.8107, 0.3453, 0.9793], ["O", 0.4756, 0.001, 0.2362], ["O", 0.2735, 0.5142, 0.5197], ["O", 0.5625, 0.1606, 0.4989]]}, "structure_after_r2scan": {"lattice_angstrom": [[11.168, -0.138, -0.315], [-0.138, 10.892, 0.25], [-0.315, 0.25, 11.063]], "sites_fractional": [["O", 0.6711, 0.3833, 0.6097], ["Hf", 0.132, 0.5421, 0.6089], ["Hf", 0.8793, 0.7562, 0.6551], ["In", 0.0077, 0.7265, 0.9533], ["Hf", 0.4055, 0.635, 0.432], ["Hf", 0.2799, 0.9115, 0.0041], ["O", 0.1881, 0.9774, 0.597], ["O", 0.1873, 0.2675, 0.2489], ["O", 0.0561, 0.6865, 0.1525], ["O", 0.5394, 0.7852, 0.4279], ["O", 0.9489, 0.2383, 0.1858], ["O", 0.0664, 0.417, 0.4713], ["O", 0.6792, 0.3017, 0.3352], ["Hf", 0.5308, 0.3974, 0.2915], ["O", 0.7439, 0.1501, 0.7317], ["Hf", 0.8207, 0.4856, 0.569], ["Hf", 0.7163, 0.2077, 0.9135], ["Hf", 0.565, 0.9858, 0.4196], ["Hf", 0.5468, 0.018, 0.0729], ["Hf", 0.0138, 0.0701, 0.048], ["O", 0.5581, 0.568, 0.3495], ["O", 0.195, 0.5406, 0.7916], ["O", 0.7126, 0.6791, 0.1661], ["O", 0.379, 0.0359, 0.4285], ["O", 0.3001, 0.7856, 0.4129], ["Hf", 0.2308, 0.6199, 0.1285], ["Hf", 0.977, 0.61, 0.3035], ["O", 0.823, 0.725, 0.9817], ["O", 0.0141, 0.1055, 0.7051], ["In", 0.2847, 0.23, 0.0995], ["O", 0.8697, 0.3085, 0.5469], ["O", 0.728, 0.6085, 0.6704], ["O", 0.5516, 0.9381, 0.5989], ["O", 0.1983, 0.7331, 0.9585], ["O", 0.8737, 0.4735, 0.1922], ["Hf", 0.4224, 0.2216, 0.8225], ["O", 0.6342, 0.4427, 0.1303], ["Hf", 0.8663, 0.9442, 0.3946], ["Hf", 0.4837, 0.4665, 0.9916], ["O", 0.9476, 0.5306, 0.968], ["O", 0.4438, 0.3175, 0.6652], ["O", 0.3795, 0.086, 0.7013], ["O", 0.4856, 0.7567, 0.7595], ["Hf", 0.0382, 0.2429, 0.5744], ["Hf", 0.7149, 0.2067, 0.5607], ["O", 0.5608, 0.0931, 0.8804], ["O", 0.885, 0.7739, 0.3007], ["O", 0.637, 0.5441, 0.9017], ["O", 0.8137, 0.5666, 0.4087], ["Hf", 0.8139, 0.8415, 0.1212], ["O", 0.3431, 0.3413, 0.9335], ["O", 0.2947, 0.8902, 0.8205], ["O", 0.9852, 0.8347, 0.7846], ["O", 0.221, 0.7143, 0.6505], ["O", 0.6976, 0.9443, 0.0365], ["O", 0.7421, 0.0508, 0.467], ["O", 0.399, 0.3339, 0.3999], ["Hf", 0.0171, 0.4042, 0.0937], ["O", 0.7023, 0.9014, 0.2927], ["Hf", 0.3815, 0.1899, 0.5326], ["Hf", 0.77, 0.3031, 0.1826], ["O", 0.0781, 0.6592, 0.4477], ["O", 0.7493, 0.8536, 0.7297], ["O", 0.9639, 0.8978, 0.0333], ["Hf", 0.22, 0.4042, 0.3743], ["O", 0.5751, 0.329, 0.8672], ["O", 0.3256, 0.5506, 0.2831], ["O", 0.9561, 0.5893, 0.6452], ["O", 0.2312, 0.2182, 0.7804], ["O", 0.0691, 0.3734, 0.7012], ["O", 0.0887, 0.2574, 0.9949], ["Hf", 0.1874, 0.0387, 0.7555], ["Hf", 0.299, 0.9351, 0.2931], ["Hf", 0.6058, 0.7649, 0.622], ["O", 0.3826, 0.606, 0.0212], ["O", 0.2893, 0.8082, 0.1637], ["O", 0.971, 0.8622, 0.5333], ["O", 0.7574, 0.7894, 0.5049], ["O", 0.5061, 0.6021, 0.5885], ["O", 0.1747, 0.4707, 0.0296], ["O", 0.1387, 0.9558, 0.3652], ["O", 0.4246, 0.5269, 0.8109], ["O", 0.1056, 0.4876, 0.2445], ["O", 0.1351, 0.0137, 0.9312], ["Hf", 0.1689, 0.3696, 0.8621], ["Hf", 0.1529, 0.8285, 0.5133], ["Hf", 0.319, 0.6806, 0.8211], ["In", 0.4858, 0.9409, 0.7856], ["O", 0.1914, 0.0501, 0.1615], ["O", 0.4291, 0.3498, 0.1459], ["O", 0.937, 0.0113, 0.229], ["O", 0.9699, 0.1177, 0.4447], ["O", 0.3722, 0.0986, 0.0049], ["O", 0.6647, 0.1768, 0.0914], ["Hf", 0.5687, 0.4815, 0.7254], ["Hf", 0.076, 0.1255, 0.3102], ["O", 0.1972, 0.2254, 0.4842], ["O", 0.4566, 0.8828, 0.9896], ["Hf", 0.7688, 0.5548, 0.03], ["O", 0.8733, 0.1112, 0.934], ["Hf", 0.6925, 0.7073, 0.3422], ["In", 0.8712, 0.9989, 0.7828], ["O", 0.8047, 0.349, 0.9997], ["O", 0.4756, 0.9923, 0.2379], ["O", 0.2823, 0.517, 0.5143], ["O", 0.552, 0.1642, 0.4941]]}, "run_times": ["r²SCAN and HSE06 on the channel's crystal in our DFT code (4 atoms): 11 s on 16 vCPUs (Intel Xeon).", "melt, quench and vibrations of the glass with PET-MAD, 6 runs (106 atoms): 1,585 to 1,782 s each on 4 vCPUs (AMD EPYC, Intel Xeon).", "r²SCAN relaxation of the glass in our DFT code, 6 runs (106 atoms): 212 to 595 s each on 16 vCPUs (AMD EPYC).", "levels of the glass in our DFT code, once with HSE06 and twice with dielectric-dependent PBE0, 6 runs (106 atoms): 540 to 1,050 s each on 16 vCPUs (AMD EPYC).", "melt and quench of the insulator on the channel with PET-MAD, 10 runs (283 atoms): 709 to 3,453 s each on 16 vCPUs (AMD EPYC, Intel Xeon).", "r²SCAN relaxation of the stack in our DFT code, 10 runs (373 atoms): 553 to 808 s each on 16 vCPUs (AMD EPYC, Intel Xeon)."]}